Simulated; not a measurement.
{"formula": "Sc2Zn16Al", "space_group": "R3m", "property": "optical response and colour of a metal", "method": {"name": "r²SCAN", "program": "dft", "known_error": "In our tests on 21 metals, its reflectance near 633 nm missed the measured one by 4 percentage points in the median, but by 19 to 28 in copper, TiN and AuAl₂, and in an earlier test by 38 in VN."}, "notes": ["The spectrum is that of independent particles, without local fields or spin–orbit coupling. The free electrons' damping isn't calculated, but taken as 0.1 eV. The transitions between bands are smeared by 0.1 eV, and their lifetimes, which would smooth peaks and dips, are left out.", "A reflectance is a flat surface's at normal incidence, and the colour is that of its mirror reflection in daylight. They and ε are means over polarisations. The film is free-standing and has that mean ε, and the sunlight is AM1.5G. The sphere is far smaller than the wavelength, and a value for a range is a mean over photon energy. The dip is the lowest clear local minimum from 390 to 750 nm, and its place is only rough.", "The lowest plasmon is taken as the first energy at which ε₁ rises through zero with an ε₂ under 2, or under 5 if that zero is sharp. The strongest peak of energy loss can lie far higher. Over 8 eV ε₁ often grazes zero, so the plasmon can be many eV wide, and another zero could have counted. Its energy hasn't been tested against measurement."], "structure": {"cell": {"a": 8.756, "c": 12.855}, "sites": [["Sc", "3a", 0, 0, 0], ["Sc", "3a", 0, 0, 0.3345], ["Zn", "3a", 0, 0, 0.5646], ["Zn", "9b", 0.1608, 0.8392, 0.1539], ["Zn", "9b", 0.1653, 0.8347, 0.501], ["Zn", "9b", 0.1719, 0.8281, 0.8487], ["Zn", "18c", -0.0001, 0.3037, 0.6676], ["Al", "3a", 0, 0, 0.7651]], "relaxed_in": "r²SCAN", "starting_structure": "a calculated one from the Alexandria database"}, "values": {"unscreened_plasma_energy_of_free_electrons_eV": 4.19, "least_unscreened_plasma_energy_over_polarisations_eV": 4.03, "polarisation_of_plasmon_and_onset": "along c", "lowest_plasmon_eV": 12.88, "interband_onset_eV": null, "reflectance_percent": {"450 nm": 66, "550 nm": 60, "633 nm": 59, "650 nm": 59}, "permittivity_at_633_nm": {"ε1": 3.1, "ε2": 30}, "dip_in_reflectance": {"wavelength_nm": 620, "reflectance_percent": 59}, "interband_ε2": {"0.5 eV": 70, "0.75 eV": 64, "1 eV": 43, "1.25 eV": 31, "1.5 eV": 35, "2 eV": 30, "3 eV": 26, "5 eV": 5.0}, "colour_CIELAB": {"L*": 82, "a*": 1, "b*": -4, "C*": 4}, "sunlight_absorbed_by_an_opaque_piece_percent": 36, "daylight_through_a_10_nm_film_percent": 13, "width_of_hyperbolic_range_eV": 0.0, "absorption_of_a_small_sphere_in_water_um2_per_um3": {"400 to 700 nm": 8.2, "700 to 1350 nm": 3.9}, "mean_interband_ε2_from_800_to_2500_nm": 47}, "ground_state": {"method": "r²SCAN", "program": "dft", "energy_above_hull_meV_per_atom": 1, "magnetic_order": "none"}, "notes_on_the_results": {"notes": ["The free electrons' plasma energy is 4.19 eV (4.0 across c and 4.5 along c). The plasmon is given for light polarised along c, where the crystal conducts best. That polarisation's ε₁ first rises through zero at 1.28 eV, but with an ε₂ of 26 that is too damped to count as a plasmon. The lowest zero that is sharp, or has little loss, is the plasmon at 12.88 eV.", "For light polarised along c, the ε₂ of the transitions between bands is already over 1 at 0.3 eV, the lowest energy that is looked at, so no onset is given. A clear window, in which it stays under 1 just above the plasmon, is looked for only where the plasmon lies under 5 eV.", "At 633 nm, depending on the polarisation, it reflects 60% across c and 57% along c, a contrast of 3 points.", "The absorption of a small sphere of it in water has no strong, clear peak between 0.5 and 5 eV, but rises to 48 μm² per μm³ by 5 eV. The sphere's plasmon needs ε₁ near −3.5 and a small ε₂.", "From 1.67 eV to 1.95 eV, ε₁ is negative for one polarisation and positive for another, and that is the widest of several such stretches. But to count as hyperbolic it has to be larger in size than ε₂ in both, and no such range is 0.05 eV wide. Within that stretch it comes nearest at 1.88 eV, where ε is −0.58 + 31i across c and 8.3 + 29i along c."]}, "run_times": {"this_property": ["r²SCAN single point with independent-particle optics (19 atoms, 200 k-points, 207 bands, k·p interpolation between the k-points): 3.9 min on 4 vCPUs (AMD EPYC)."]}}